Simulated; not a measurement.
{"formula": "RbNdSe2", "space_group": "R-3m", "property": "Bader charges", "method": {"name": "r²SCAN+rVV10, with Bader's analysis of the density", "program": "our DFT code", "known_error": "In our tests on ten compounds of lanthanides with 4f in the core, our DFT code's charge on the lanthanide was 0.03 to 0.08 e higher than VASP's, and no other element's differed by more."}, "notes": ["A Bader charge is not an oxidation state: in a salt it's usually smaller, and in an alloy it also counts how the atoms share the space.", "Our own script averages the atoms' charges, and gives any maximum of the density on a bond between two like atoms of a non-metal or metalloid to those atoms.", "The remaining notes are on the crystal's structure and ground state.", "Nd is calculated as trivalent, with its 4f electrons held in the core, so their moment and levels are left out. Its PAW file is pslibrary's, regenerated with an added f projector that was set by agreement with VASP.", "The gap in r²SCAN+rVV10 is usually too narrow, but the 4f levels that are left out, above all Pr's and Tb's, can really lie inside a wide gap, and make the real one narrower still."], "structure": {"cell": {"a": 4.335, "c": 23.738}, "sites": [["Rb", "3a", 0, 0, 0], ["Nd", "3b", 0, 0, 0.5], ["Se", "6c", 0, 0, 0.2346]], "relaxed_in": "r²SCAN+rVV10", "starting_structure": "a measured one from the Crystallography Open Database"}, "values": {"mean_charges_e": {"Rb": 0.79, "Nd": 1.89, "Se": -1.34}, "mean_basin_volumes_Å3": {"Rb": 28.6, "Nd": 20.2, "Se": 40.0}}, "ground_state": {"method": "r²SCAN+rVV10", "program": "our DFT code", "energy_above_hull_meV_per_atom": 0, "magnetic_order_without_4f_moments": "none"}, "run_times": {"this_property": ["Our DFT code, r²SCAN+rVV10 single point with Bader charges (4 atoms, 338 k-points): 10 s on 4 vCPUs (AMD EPYC)."]}}